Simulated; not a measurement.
{"formula": "SiTe", "space_group": "Cm", "property": "Seebeck coefficient against doping and temperature", "of": {"carriers": "electrons"}, "method": {"name": "Boltzmann equation at a constant relaxation time, on r²SCAN's bands with spin–orbit coupling and without rVV10", "program": "The DFT code and BoltzTraP2 26.3.1", "known_error": "In our tests on 18 doped crystals with gaps under 1 eV in r²SCAN, it missed 76 measured coefficients by 24 μV/K in the median, and nine in ten by under 100."}, "notes": ["The undoped values hang on the gap, and the coefficient above all on the assumption that electrons and holes have the same relaxation time. At 300 K they hold only for a perfect crystal, since a real one's defects can outnumber so few carriers.", "Each mass is that of one parabolic band with as many electrons and the same conductivity or Seebeck coefficient. Those are of the electrons alone, and count the undoped crystal's own among them.", "The values without an axis are for grains of all orientations side by side. In so low a symmetry the axes are the conductivity's principal ones, which are found anew at each doping and temperature.", "While one sign of carrier conducts, the coefficient depends on how the relaxation time changes with energy, and not on its length. The second set of values has scattering in proportion to the density of states, which in doped crystals missed measurements by more, nearly always falling short, and sometimes had the wrong sign.", "The highest power factor is sought among the dopings of 10¹⁷ to 10²¹ per cm³ that give the coefficient the carriers' own sign, and leave the Fermi level within 0.5 eV of the gap.", "Doping only moves the Fermi level in the static crystal's bands, which is crude at 10²¹ per cm³. Phonon drag and polarons are left out, and whether the crystal can be so doped or so heated isn't calculated.", "The remaining notes are on the crystal's structure and ground state.", "Without spin–orbit coupling, a narrow gap in r²SCAN+rVV10 of a compound of Sb, Te, Hg or Tl can be too wide as well as too narrow."], "caution": "Some of these results are doubtful; see the notes after them.", "values": {"net_doping_per_cm3": [1e+18, 1e+19, 1e+20, 1e+21], "seebeck_coefficient_microvolt_per_K": {"300 K": [-484, -297, -149, -42], "600 K": [-542, -418, -233, -84], "900 K": [-140, -370, -286, -121]}, "seebeck_coefficient_with_scattering_by_density_of_states_microvolt_per_K": {"300 K": [-376, -188, -68, -5], "600 K": [-470, -312, -144, -33], "900 K": [-184, -315, -200, -61]}, "seebeck_coefficient_by_axis_microvolt_per_K": {"best conducting": {"300 K": [-486, -298, -150, -44], "600 K": [-541, -420, -234, -84], "900 K": [-132, -368, -286, -117]}, "second": {"300 K": [-487, -299, -150, -20], "600 K": [-537, -410, -223, -55], "900 K": [-112, -347, -267, -96]}, "third": {"300 K": [-458, -271, -132, -82], "600 K": [-568, -425, -251, -153], "900 K": [-327, -466, -347, -196]}}, "conductivity_over_relaxation_time_1e18_per_ohm_m_s": {"300 K": [0.068, 0.68, 6.4, 51], "600 K": [0.069, 0.61, 5.9, 48], "900 K": [0.41, 0.69, 5.3, 44]}, "conductivity_over_relaxation_time_by_axis_1e18_per_ohm_m_s": {"best conducting": {"300 K": [0.14, 1.4, 14, 110], "600 K": [0.15, 1.3, 13, 110], "900 K": [0.89, 1.5, 12, 96]}, "second": {"300 K": [0.046, 0.46, 4.4, 31], "600 K": [0.046, 0.41, 4.0, 27], "900 K": [0.26, 0.44, 3.3, 24]}, "third": {"300 K": [0.015, 0.14, 1.1, 9.6], "600 K": [0.013, 0.11, 1.1, 12], "900 K": [0.073, 0.14, 1.2, 13]}}, "undoped_seebeck_coefficient_microvolt_per_K": {"300 K": -94, "600 K": -102, "900 K": -87}, "undoped_seebeck_coefficient_with_scattering_by_density_of_states_microvolt_per_K": {"300 K": -662, "600 K": -265, "900 K": -146}, "undoped_seebeck_coefficient_by_axis_microvolt_per_K": {"best conducting": {"300 K": -15, "600 K": -82, "900 K": -80}, "second": {"300 K": -301, "600 K": -134, "900 K": -61}, "third": {"300 K": -377, "600 K": -242, "900 K": -285}}, "undoped_conductivity_over_relaxation_time_1e18_per_ohm_m_s": {"300 K": 2.5e-05, "600 K": 0.029, "900 K": 0.4}, "undoped_conductivity_over_relaxation_time_by_axis_1e18_per_ohm_m_s": {"best conducting": {"300 K": 5.5e-05, "600 K": 0.064, "900 K": 0.87}, "second": {"300 K": 1.5e-05, "600 K": 0.019, "900 K": 0.26}, "third": {"300 K": 4.3e-06, "600 K": 0.0047, "900 K": 0.069}}, "undoped_carriers_of_each_sign_per_cm3": {"300 K": 200000000000000.0, "600 K": 2.7e+17, "900 K": 4.2e+18}, "fermi_level_above_the_conduction_band_bottom_eV": {"300 K": [-0.07, 0.0, 0.08, 0.27], "600 K": [-0.21, -0.09, 0.04, 0.25], "900 K": [-0.27, -0.2, -0.02, 0.23]}, "conductivity_mass_in_electron_masses": {"300 K": [0.41, 0.42, 0.44, 0.55], "600 K": [0.46, 0.46, 0.47, 0.59], "900 K": [0.52, 0.52, 0.53, 0.63]}, "seebeck_mass_in_electron_masses": {"300 K": [0.93, 0.99, 1.3, 1.4], "600 K": [1.3, 1.3, 1.4, 1.5], "900 K": [1.4, 1.4, 1.4, 1.5]}, "highest_power_factor_over_relaxation_time_1e10_W_per_m_K2_s": {"300 K": 16, "600 K": 41, "900 K": 67}, "doping_at_that_power_factor_per_cm3": {"300 K": 2e+20, "600 K": 4e+20, "900 K": 6e+20}, "seebeck_coefficient_at_that_power_factor_microvolt_per_K": {"300 K": -108, "600 K": -144, "900 K": -150}, "gap_of_these_bands_eV": 0.61}, "structure": {"cell": {"a": 4.872, "b": 13.994, "c": 4.088, "beta": 118.09}, "sites": [["Si", "2a", 0, 0, 0], ["Si", "2a", 0.2804, 0, 0.6528], ["Te", "4b", 0.1362, 0.3577, 0.7643]], "relaxed_in": "r²SCAN+rVV10", "starting_structure": "a calculated one from the Alexandria database"}, "ground_state": {"method": "r²SCAN+rVV10", "program": "dft", "energy_above_hull_meV_per_atom": 113, "magnetic_order": "none"}, "notes_on_the_results": {"notes": ["The undoped crystal's own electrons and holes change the coefficient by 10 μV/K or more up to 10¹⁸ per cm³ at 600 K and up to 10¹⁹ at 900 K, and the second set's often at heavier doping and lower temperature too. Those values hang on the gap, and on giving electrons and holes the same relaxation time. r²SCAN usually makes a gap too narrow. HSE06 gives these bands a gap of 0.92 eV.", "The bands have a gap of 0.61 eV, against a gap of 0.66 eV without spin–orbit coupling.", "Within 0.3 eV of their bottom, the conduction bands have minima at a point near k = (0.24, 0.99, 0) (2 valleys, in one spin–orbit branch), at a point near k = (0.23, 1, 0) (2 valleys, in one spin–orbit branch, 0.06 eV higher), at a point near k = (0.3, 0.01, 0.02) (2 valleys, in one spin–orbit branch, 0.06 eV higher), at the zone-boundary point k = (0, 1, 0) (one valley, 0.11 eV higher) and further off at other points. Here k is in the reciprocal axes of the conventional cell. Valleys with a barrier of under 15 meV between them count as one. Where the coupling parts the spins, a valley that is named for a point may lie beside it. Where two bands cross, the interpolation can make the crossing look like a valley.", "The sums count the calculated bands' states within 1.2 eV of the band edges, with BoltzTraP2's limit on the Fermi function's argument (fd._FD_XMAX) set to 60. For the second set, our script finds the mean squared velocity at each energy in bins of 0.005 meV, on up to eight randomly shifted k-meshes.", "BoltzTraP2 interpolated the bands from 623 k-points that symmetry leaves distinct, and misses further points near the edges by about 1 meV. As a check, the sums were repeated with those further points in the interpolation, with other random shifts. That changes the given tables of Seebeck coefficients and conductivities by 1% or less, with a coefficient's size taken as at least 86 μV/K and at most 500.", "The remaining notes are on the crystal's structure and ground state.", "Another structure of this formula, one from Alexandria in space group Cmc2_1, lies 55 meV per atom below the crystal."]}, "run_times": {"this_property": ["r²SCAN single point, 2 runs (4 atoms): 7 s (90 k-points) and 12 s (320 k-points) on 4 vCPUs (AMD EPYC).", "r²SCAN single point with band energies, 4 runs (4 atoms, 189 k-points): from 8 s (bands at 30 k-points) to 20 s (bands at 304 k-points) on 4 vCPUs (AMD EPYC), summing to 49 s.", "r²SCAN+SOC single point with band energies, 3 runs (4 atoms, 168 k-points): from 15 s (bands at 103 k-points) to 27 s (bands at 266 k-points) on 16 vCPUs (Intel Xeon), summing to 64 s.", "BoltzTraP2, band interpolation and Boltzmann transport, 2 runs (4 atoms, 10 bands): 23 s (623 irreducible k-points) and 27 s (659 irreducible k-points) on 4 vCPUs (AMD EPYC).", "BoltzTraP2, band interpolation and search for valleys (4 atoms, 10 bands, 623 irreducible k-points): 9 s on 4 vCPUs (AMD EPYC).", "Together these used 26 vCPU-minutes."]}}